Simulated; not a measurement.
{"material": "amorphous SnO₂ on monolayer MoS₂", "family": "amorphous insulators on monolayer channels", "design": {"channel": "MoS2", "host": "Sn", "guest": "Sn", "share": 0.3, "nitrogen": 0}, "what": "one periodic stack of amorphous SnO₂ and monolayer MoS₂, with two interfaces", "formula": "Mo12Sn40H8O84S24", "method": "A stack is periodic, with one perfect trigonal prismatic sheet of 12 formula units between the two faces of a film of the insulator. The film was melted and quenched alone by the learned potential PET-MAD, with every mass set to 25 u, and four hydrogens on each face, which extra anions balance (two H₂O in an oxide). Restraints kept it within 21 Å, the anions apart, and each hydrogen on an anion near its face. That potential, with D3's dispersion, laid the sheet on the film and set the stack's height. Then r²SCAN+rVV10 relaxed its atoms for up to about eight steps at Γ, and r²SCAN at one other k-point lined up the sheet and the film's middle by the potentials at their atoms. The insulator's edges are medians over 6 cells of the glass alone, which PET-MAD quenched and r²SCAN relaxed. They are from PBE0 with 1/ε∞ of exact exchange, in one snapshot of PET-MAD's zero-point and 300 K vibrations. The sheet is cut from the 2H crystal, as r²SCAN+rVV10 relaxes that. Its edges are the free sheet's in HSE06, each moved as spin–orbit coupling moves r²SCAN's. The code is our DFT code, but for the crystal, the spin–orbit shifts and the glass's ε∞, which are VASP's.", "check_against_measurements": {"summary": "This method failed its check, against 20 barriers for holes by photoemission on MoS₂ and WS₂ of one or more layers. A change of insulator was 1.31 eV off (root mean square), where 0.5 was allowed and predicting no change gives 1.28. The values were 1.0 eV off, and the worst, one each of TiO₂ and ZnO, 2.5 eV. Three changes of channel on silica were 0.95 eV off, against 0.57. Six conduction edges by internal photoemission were from 0.4 eV too low to 1.4 eV too high. These figures are from before hydrogen was tethered to the anions in the melt. The channel's gap, which the barrier for electrons subtracts, is unchecked, as are the density, the permittivity and the bonds.", "properties": {}}, "caveats": ["The barriers rest on the dipoles of the film's faces, which the potential and the assumed amount of hydrogen set, and the standard errors leave that out. The potential feels no long-range field, and nothing keeps a film unpolarised. So a stack's barriers are for the film's middle, between faces whose own can differ by 2 eV. An insulator that is grown on a sheet may meet it quite differently, and its screening of the sheet's gap isn't included.", "A stack has a gap if r²SCAN gives it over 0.3 eV at its one k-point. The others are averaged in, and the mean is unsound if they are the majority.", "By our own rule, a cell is partly crystallised if its cations' strongest Bragg peak is over half a perfect crystal's. Glassy ones have 0.15 to 0.4 of it, and some lie between.", "The hybrid's gaps of these glasses can miss those of real films by about 2 eV either way. Silica's is 9.9 eV against a measured 8.9 (Afanas'ev and Stesmans, 2000).", "The quick quench leaves defects in some films, such as molecules of water, or silicon with under four anions."], "this_stack": {"electron_barrier_ev": -1.839, "hole_barrier_ev": 2.639, "r2scan_gap_at_one_k_point_ev": 0.398}, "mean_of_all_stacks": {"electron_barrier_ev": -1.781, "hole_barrier_ev": 2.582, "percent_with_a_gap": 81.25}, "partly_crystallised": false, "strongest_bragg_peak_of_the_cations": 0.27, "closest_pair_across_without_hydrogen": {"atoms": "S–O", "angstrom": 2.74}, "hydrogens_on_no_anion": 0, "oxygens_with_two_or_more_hydrogens": 1, "quench_ps": 14.7, "structure_from_learned_potential": {"lattice_angstrom": [[11.0, 0.0, 0.0], [-5.5, 9.526, 0.0], [0.0, 0.0, 25.994]], "sites_fractional": [["Mo", 0.1814, 0.6975, 0.0446], ["S", 0.8474, 0.3648, 0.9871], ["S", 0.8477, 0.3634, 0.106], ["Mo", 0.348, 0.0296, 0.045], ["S", 0.0123, 0.695, 0.9856], ["S", 0.0155, 0.6976, 0.1052], ["Mo", 0.1802, 0.1967, 0.0447], ["S", 0.8471, 0.862, 0.9855], ["S", 0.8472, 0.863, 0.105], ["Mo", 0.3479, 0.5306, 0.0448], ["S", 0.0128, 0.1967, 0.9852], ["S", 0.0126, 0.195, 0.1044], ["Mo", 0.5145, 0.8629, 0.0455], ["S", 0.1804, 0.5297, 0.9849], ["S", 0.1814, 0.5324, 0.1043], ["Mo", 0.5137, 0.3627, 0.0448], ["S", 0.1809, 0.0299, 0.9854], ["S", 0.1807, 0.0306, 0.1045], ["Mo", 0.6802, 0.6962, 0.0454], ["S", 0.3473, 0.3637, 0.9851], ["S", 0.3473, 0.3633, 0.1043], ["Mo", 0.8462, 0.0286, 0.045], ["S", 0.5153, 0.6979, 0.9854], ["S", 0.5136, 0.6961, 0.105], ["Mo", 0.6802, 0.196, 0.046], ["S", 0.3492, 0.8638, 0.9851], ["S", 0.3476, 0.8634, 0.1049], ["Mo", 0.847, 0.53, 0.0462], ["S", 0.5147, 0.1961, 0.9855], ["S", 0.5126, 0.1966, 0.1051], ["Mo", 0.0137, 0.8625, 0.0451], ["S", 0.6812, 0.5302, 0.9857], ["S", 0.6786, 0.5293, 0.1053], ["Mo", 0.0138, 0.3636, 0.0455], ["S", 0.6798, 0.0292, 0.9861], ["S", 0.6808, 0.0293, 0.1055], ["O", 0.8666, 0.2922, 0.2417], ["O", 0.4059, 0.8882, 0.6223], ["O", 0.1083, 0.61, 0.4635], ["O", 0.0676, 0.6534, 0.5749], ["Sn", 0.2409, 0.6567, 0.7459], ["Sn", 0.998, 0.3965, 0.4749], ["O", 0.4394, 0.0565, 0.854], ["O", 0.2562, 0.2625, 0.6866], ["Sn", 0.3545, 0.1757, 0.7227], ["O", 0.1735, 0.3679, 0.1917], ["Sn", 0.8309, 0.9518, 0.3338], ["O", 0.7661, 0.4479, 0.7677], ["Sn", 0.39, 0.4908, 0.708], ["Sn", 0.5487, 0.3904, 0.614], ["Sn", 0.7457, 0.4422, 0.3788], ["O", 0.4779, 0.1261, 0.5196], ["Sn", 0.5282, 0.0061, 0.7974], ["O", 0.4815, 0.4169, 0.5393], ["Sn", 0.0333, 0.3885, 0.6735], ["O", 0.2121, 0.4411, 0.4908], ["O", 0.5458, 0.0399, 0.4213], ["O", 0.7063, 0.1989, 0.7967], ["Sn", 0.1212, 0.6224, 0.3405], ["O", 0.9034, 0.5205, 0.8711], ["O", 0.6941, 0.2472, 0.3473], ["Sn", 0.2993, 0.5924, 0.4318], ["O", 0.5616, 0.3543, 0.4396], ["O", 0.2107, 0.0416, 0.7802], ["O", 0.6781, 0.7263, 0.5708], ["O", 0.1183, 0.4576, 0.3892], ["Sn", 0.7031, 0.2782, 0.717], ["O", 0.4062, 0.3569, 0.7666], ["O", 0.119, 0.8568, 0.8796], ["Sn", 0.5607, 0.7771, 0.5324], ["O", 0.9448, 0.2082, 0.4383], ["O", 0.9253, 0.5652, 0.3444], ["O", 0.0071, 0.8455, 0.4552], ["Sn", 0.0527, 0.7343, 0.5027], ["O", 0.3732, 0.646, 0.5635], ["O", 0.1594, 0.4588, 0.6099], ["O", 0.7439, 0.2212, 0.9005], ["Sn", 0.7488, 0.1502, 0.4056], ["O", 0.23, 0.137, 0.4777], ["O", 0.7664, 0.9919, 0.2636], ["Sn", 0.5222, 0.8791, 0.6838], ["O", 0.1825, 0.6238, 0.8246], ["O", 0.1474, 0.5728, 0.2709], ["O", 0.1103, 0.7431, 0.7637], ["O", 0.4417, 0.5506, 0.3959], ["O", 0.5793, 0.1467, 0.2219], ["O", 0.9736, 0.1878, 0.6469], ["O", 0.1983, 0.9988, 0.6817], ["O", 0.7154, 0.9187, 0.3989], ["O", 0.5824, 0.97, 0.5369], ["Sn", 0.5326, 0.7053, 0.8325], ["Sn", 0.866, 0.4756, 0.584], ["Sn", 0.0529, 0.8829, 0.7371], ["O", 0.9804, 0.0182, 0.7188], ["O", 0.4021, 0.1607, 0.6097], ["O", 0.025, 0.0373, 0.3669], ["Sn", 0.4373, 0.3938, 0.8433], ["Sn", 0.7859, 0.7613, 0.6349], ["Sn", 0.0712, 0.2519, 0.3711], ["O", 0.5844, 0.4301, 0.3367], ["Sn", 0.7356, 0.3475, 0.8467], ["O", 0.2388, 0.2765, 0.405], ["O", 0.123, 0.6182, 0.6787], ["O", 0.1367, 0.2898, 0.2996], ["Sn", 0.0669, 0.3763, 0.2511], ["Sn", 0.6496, 0.5197, 0.4893], ["O", 0.1854, 0.4474, 0.7279], ["O", 0.4994, 0.1298, 0.7434], ["O", 0.7533, 0.6078, 0.4203], ["O", 0.4059, 0.54, 0.8753], ["O", 0.4121, 0.6319, 0.7691], ["O", 0.4283, 0.7696, 0.4718], ["O", 0.6079, 0.6132, 0.7003], ["O", 0.7348, 0.7478, 0.3275], ["O", 0.2407, 0.897, 0.5308], ["O", 0.8608, 0.4003, 0.6558], ["O", 0.388, 0.8628, 0.7428], ["Sn", 0.0302, 0.69, 0.8346], ["O", 0.196, 0.2103, 0.5767], ["Sn", 0.2464, 0.6781, 0.6147], ["O", 0.8425, 0.5731, 0.5171], ["O", 0.1929, 0.8396, 0.3245], ["O", 0.5396, 0.8787, 0.8494], ["O", 0.6098, 0.6802, 0.4761], ["Sn", 0.7385, 0.6101, 0.7524], ["Sn", 0.5496, 0.0969, 0.5913], ["O", 0.3846, 0.6725, 0.6736], ["Sn", 0.6456, 0.7044, 0.3973], ["Sn", 0.2583, 0.0435, 0.8546], ["O", 0.6429, 0.1003, 0.6605], ["O", 0.709, 0.893, 0.6573], ["Sn", 0.832, 0.0649, 0.7028], ["Sn", 0.2911, 0.1089, 0.5429], ["O", 0.8834, 0.7324, 0.6979], ["Sn", 0.4257, 0.3312, 0.383], ["O", 0.6565, 0.9615, 0.7468], ["O", 0.5341, 0.9772, 0.3115], ["O", 0.5596, 0.3306, 0.6862], ["O", 0.8637, 0.1529, 0.341], ["Sn", 0.0995, 0.1004, 0.6454], ["Sn", 0.419, 0.9467, 0.4829], ["Sn", 0.3923, 0.9548, 0.3613], ["O", 0.8161, 0.352, 0.4346], ["O", 0.755, 0.8284, 0.8616], ["O", 0.2719, 0.2207, 0.8734], ["Sn", 0.697, 0.1494, 0.2797], ["O", 0.6635, 0.3113, 0.5803], ["O", 0.8824, 0.2591, 0.7274], ["O", 0.3363, 0.1147, 0.3676], ["O", 0.5782, 0.36, 0.8745], ["O", 0.6186, 0.5872, 0.8134], ["O", 0.9041, 0.7647, 0.7986], ["O", 0.3136, 0.7257, 0.373], ["O", 0.42, 0.4661, 0.6288], ["Sn", 0.2925, 0.4277, 0.5638], ["O", 0.2724, 0.906, 0.4272], ["Sn", 0.159, 0.0135, 0.4178], ["O", 0.9704, 0.9205, 0.6096], ["O", 0.7493, 0.5615, 0.6159], ["O", 0.9201, 0.3548, 0.5436], ["H", 0.6401, 0.2242, 0.2], ["H", 0.1815, 0.8633, 0.2899], ["H", 0.2282, 0.3284, 0.2048], ["H", 0.6915, 0.9049, 0.2497], ["H", 0.1975, 0.5593, 0.8453], ["H", 0.8221, 0.8138, 0.8396], ["H", 0.6523, 0.1374, 0.8995], ["H", 0.7845, 0.927, 0.8636]]}, "structure_after_r2scan": {"lattice_angstrom": [[11.0, 0.0, 0.0], [-5.5, 9.526, 0.0], [0.0, 0.0, 25.994]], "sites_fractional": [["Mo", 0.2422, 0.7137, 0.0387], ["S", 0.909, 0.3811, 0.9806], ["S", 0.9103, 0.3802, 0.1003], ["Mo", 0.4093, 0.0467, 0.0388], ["S", 0.0733, 0.7102, 0.9793], ["S", 0.0764, 0.7147, 0.0992], ["Mo", 0.2418, 0.2134, 0.0379], ["S", 0.9083, 0.8788, 0.9784], ["S", 0.9092, 0.8797, 0.0985], ["Mo", 0.4083, 0.5469, 0.0386], ["S", 0.0745, 0.2137, 0.9782], ["S", 0.0748, 0.2109, 0.0978], ["Mo", 0.575, 0.8798, 0.0391], ["S", 0.2413, 0.5465, 0.9786], ["S", 0.2428, 0.5482, 0.0985], ["Mo", 0.5749, 0.3799, 0.0394], ["S", 0.2429, 0.0466, 0.9782], ["S", 0.2417, 0.0467, 0.0981], ["Mo", 0.7419, 0.7131, 0.0388], ["S", 0.4099, 0.3811, 0.9789], ["S", 0.4065, 0.3793, 0.0988], ["Mo", 0.9084, 0.0456, 0.0384], ["S", 0.5751, 0.7136, 0.9789], ["S", 0.575, 0.713, 0.0988], ["Mo", 0.7428, 0.214, 0.04], ["S", 0.4091, 0.8801, 0.9786], ["S", 0.4086, 0.8802, 0.099], ["Mo", 0.9085, 0.5463, 0.0402], ["S", 0.5769, 0.2142, 0.9799], ["S", 0.5747, 0.2131, 0.0995], ["Mo", 0.0752, 0.8792, 0.0382], ["S", 0.742, 0.5456, 0.9794], ["S", 0.741, 0.5469, 0.0996], ["Mo", 0.0757, 0.3802, 0.0393], ["S", 0.7412, 0.0471, 0.9796], ["S", 0.7426, 0.0456, 0.0993], ["O", 0.8421, 0.2878, 0.2471], ["O", 0.3905, 0.8832, 0.6236], ["O", 0.0915, 0.6039, 0.4656], ["O", 0.0514, 0.6467, 0.5767], ["Sn", 0.2242, 0.6521, 0.749], ["Sn", 0.9815, 0.39, 0.477], ["O", 0.4171, 0.0501, 0.8538], ["O", 0.2373, 0.2591, 0.6883], ["Sn", 0.3355, 0.1734, 0.725], ["O", 0.1427, 0.3727, 0.1909], ["Sn", 0.805, 0.9405, 0.3374], ["O", 0.7532, 0.4459, 0.7677], ["Sn", 0.3769, 0.4902, 0.7098], ["Sn", 0.5331, 0.3851, 0.616], ["Sn", 0.7259, 0.4365, 0.3816], ["O", 0.4601, 0.1202, 0.5217], ["Sn", 0.5061, 0.0024, 0.7975], ["O", 0.4628, 0.4068, 0.5414], ["Sn", 0.0181, 0.3843, 0.6761], ["O", 0.1948, 0.4338, 0.4933], ["O", 0.5282, 0.0329, 0.4247], ["O", 0.683, 0.1943, 0.7961], ["Sn", 0.1023, 0.6157, 0.3442], ["O", 0.8854, 0.5256, 0.8707], ["O", 0.6733, 0.2425, 0.3504], ["Sn", 0.2809, 0.5854, 0.435], ["O", 0.5421, 0.3467, 0.442], ["O", 0.1937, 0.0413, 0.7822], ["O", 0.6673, 0.7253, 0.5706], ["O", 0.0982, 0.4478, 0.3925], ["Sn", 0.6856, 0.2735, 0.7184], ["O", 0.3946, 0.3582, 0.7672], ["O", 0.0997, 0.8619, 0.8802], ["Sn", 0.5442, 0.7717, 0.534], ["O", 0.9235, 0.1997, 0.4414], ["O", 0.908, 0.5628, 0.3497], ["O", 0.9906, 0.8395, 0.4574], ["Sn", 0.0361, 0.7281, 0.5048], ["O", 0.3576, 0.64, 0.5653], ["O", 0.1435, 0.4537, 0.6122], ["O", 0.7701, 0.2341, 0.8942], ["Sn", 0.729, 0.1484, 0.4089], ["O", 0.2131, 0.1285, 0.4801], ["O", 0.7495, 0.9863, 0.2669], ["Sn", 0.5065, 0.8728, 0.6853], ["O", 0.169, 0.624, 0.8276], ["O", 0.1249, 0.5644, 0.275], ["O", 0.0962, 0.7412, 0.7653], ["O", 0.417, 0.5381, 0.3976], ["O", 0.5444, 0.1299, 0.2298], ["O", 0.9568, 0.1844, 0.6481], ["O", 0.1815, 0.9956, 0.6832], ["O", 0.6916, 0.9023, 0.403], ["O", 0.567, 0.965, 0.539], ["Sn", 0.5232, 0.7096, 0.8334], ["Sn", 0.8499, 0.4702, 0.5861], ["Sn", 0.0379, 0.8806, 0.7387], ["O", 0.9601, 0.0121, 0.7198], ["O", 0.3864, 0.1547, 0.6124], ["O", 0.0008, 0.0263, 0.3692], ["Sn", 0.4278, 0.3984, 0.8444], ["Sn", 0.7695, 0.7567, 0.6364], ["Sn", 0.0477, 0.2417, 0.3733], ["O", 0.5645, 0.4263, 0.3401], ["Sn", 0.7258, 0.3473, 0.8463], ["O", 0.2149, 0.2596, 0.4057], ["O", 0.1089, 0.6152, 0.681], ["O", 0.1095, 0.2793, 0.3015], ["Sn", 0.0432, 0.3694, 0.2532], ["Sn", 0.6314, 0.5118, 0.4922], ["O", 0.1707, 0.4449, 0.7304], ["O", 0.4779, 0.1218, 0.7416], ["O", 0.7348, 0.6017, 0.4233], ["O", 0.3974, 0.5453, 0.8761], ["O", 0.399, 0.6319, 0.7705], ["O", 0.4093, 0.7633, 0.4745], ["O", 0.5962, 0.6141, 0.7013], ["O", 0.712, 0.7374, 0.3296], ["O", 0.2232, 0.8907, 0.5336], ["O", 0.8463, 0.3966, 0.6576], ["O", 0.3705, 0.8566, 0.7432], ["Sn", 0.0187, 0.6945, 0.8368], ["O", 0.1799, 0.2057, 0.5787], ["Sn", 0.2309, 0.6727, 0.6169], ["O", 0.8257, 0.5666, 0.5188], ["O", 0.1758, 0.8323, 0.3267], ["O", 0.5284, 0.8825, 0.8495], ["O", 0.579, 0.6624, 0.4781], ["Sn", 0.7271, 0.6091, 0.7531], ["Sn", 0.5335, 0.0915, 0.5934], ["O", 0.3711, 0.6673, 0.6743], ["Sn", 0.6216, 0.6907, 0.3991], ["Sn", 0.2426, 0.0496, 0.8579], ["O", 0.6288, 0.0965, 0.6621], ["O", 0.6928, 0.8894, 0.6571], ["Sn", 0.8138, 0.0615, 0.7033], ["Sn", 0.2745, 0.1035, 0.5457], ["O", 0.8716, 0.7288, 0.6981], ["Sn", 0.4054, 0.3216, 0.3856], ["O", 0.6402, 0.9558, 0.7478], ["O", 0.5209, 0.9678, 0.3178], ["O", 0.5461, 0.33, 0.6881], ["O", 0.8381, 0.1417, 0.3453], ["Sn", 0.0815, 0.0955, 0.6473], ["Sn", 0.4008, 0.9402, 0.4859], ["Sn", 0.3734, 0.9456, 0.3645], ["O", 0.7986, 0.3484, 0.4376], ["O", 0.7444, 0.8342, 0.861], ["O", 0.2568, 0.2291, 0.872], ["Sn", 0.6753, 0.1406, 0.2831], ["O", 0.6476, 0.3049, 0.5822], ["O", 0.8663, 0.2549, 0.7294], ["O", 0.3196, 0.1065, 0.3697], ["O", 0.5627, 0.3513, 0.873], ["O", 0.6074, 0.5892, 0.814], ["O", 0.8908, 0.7659, 0.7987], ["O", 0.295, 0.7175, 0.3761], ["O", 0.4057, 0.4622, 0.6308], ["Sn", 0.2765, 0.4222, 0.5668], ["O", 0.2545, 0.8995, 0.4301], ["Sn", 0.1405, 0.008, 0.4195], ["O", 0.9545, 0.9163, 0.6108], ["O", 0.7327, 0.557, 0.6166], ["O", 0.9029, 0.3488, 0.5454], ["H", 0.5941, 0.1999, 0.2036], ["H", 0.1658, 0.8541, 0.2916], ["H", 0.2027, 0.3343, 0.1987], ["H", 0.6829, 0.902, 0.2488], ["H", 0.1827, 0.5591, 0.8487], ["H", 0.8123, 0.8191, 0.84], ["H", 0.6998, 0.1367, 0.8892], ["H", 0.7767, 0.9332, 0.8645]]}, "definitions": "The barrier for holes is the channel's valence edge less the insulator's, and that for electrons is the insulator's conduction edge less the channel's. By our own rule, the glass's valence edge passes over one filled level for every 20 anions, which in oxides usually puts it 0.2 to 0.7 eV under the highest, and with nitrogen can put it further. Its conduction edge passes over up to as many empty levels that are spread over fewer than ten atoms.", "run_times": ["r²SCAN and HSE06 on the channel in our DFT code, 2 runs (3 to 12 atoms): 8 to 30 s each on 16 vCPUs (AMD EPYC, Intel Xeon).", "melt, quench and vibrations of the glass with PET-MAD, 6 runs (111 atoms): 838 to 2,584 s each on 4 vCPUs (AMD EPYC, Intel Xeon).", "r²SCAN relaxation of the glass in our DFT code, 6 runs (111 atoms): 96 to 337 s each on 16 vCPUs (AMD EPYC).", "levels of the glass in our DFT code, once with HSE06 and twice with dielectric-dependent PBE0, 6 runs (111 atoms): 281 to 1,157 s each on 16 vCPUs (AMD EPYC, Intel Xeon).", "melt and quench of the film with PET-MAD, 16 runs (132 atoms): 1,699 to 2,839 s each on 4 vCPUs (AMD EPYC).", "relaxation of the sheet on the film with PET-MAD and D3, 16 runs (168 atoms): 515 to 699 s each on 4 vCPUs (AMD EPYC).", "r²SCAN+rVV10 relaxation of the stack in our DFT code, 16 runs (168 atoms): 71 to 121 s each on 16 vCPUs (AMD EPYC, Intel Xeon)."]}